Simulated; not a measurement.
{"formula": "LaZnInSe3", "space_group": "Cmcm", "property": "orbital make-up of the electronic states", "method": {"name": "r²SCAN+rVV10, with Löwdin's projections of the states", "program": "our DFT code", "known_error": "In our tests on 61 crystals, our DFT code and VASP agreed within 0.05 eV on a centre and 1 point on a share nine times in ten, but another choice of orbitals often changes a share by 10 to 60% of itself, and typically moves a centre by 0.1 eV, or by 0.3 for an early metal's d and 0.7 for a metal's p."}, "notes": ["Our DFT code projects the states on free atoms' orbitals, made orthogonal by Löwdin's method, and our own script averages over energy, so counts and shares are approximate.", "A shell's centre is the mean energy of the middle 80% of its filled states, over all its element's atoms, and its marks are the means around their 10% and 90% points. Its count includes its share of the bonds, so a formally empty shell has one too.", "In our tests against measurement (in arXiv:1505.05245 and arXiv:2007.11150), r²SCAN put the d states of Zn and Cd 1.6 to 3.2 eV too high.", "Energies are from the valence-band top, and states are counted down to −12 eV, or −17 for La 5d, Zn 3d, In 5s, In 5p and Se 4p. A shell may have gaps between its marks, so its centre is a mean and needn't be a level. Weight in a distant band can pull a mark far out, and the centre too.", "The shares of the highest filled and the lowest empty state are means over any states that are degenerate with them. Those within 0.3 eV can differ, since a flatter band nearby can outweigh that state.", "The rest of the states lies in shells that aren't named, such as most elements' outer s, or in no orbital, as between the atoms. At the lowest empty state it is so large that the named shells are a poor description. Most metals' empty p shells aren't projected on, so their neighbours' counts and shares take in part of that weight.", "The d shell of La is wide enough to take in part of the neighbours' states, so its weight in the filled states can be too high.", "The f shell of La is empty in the free atom, so its count is mixed in from other states, and its weight in the filled states depends much on the projection.", "r²SCAN puts the empty f levels of La too low, so their share of the lowest empty states can be too high.", "These states are calculated without spin–orbit coupling, which would split In 5p and Se 4p.", "The remaining notes are on the crystal's structure and ground state.", "The gap in r²SCAN+rVV10 is typically 20 to 30% too narrow, by our tests."], "structure": {"cell": {"a": 4.231, "b": 14.084, "c": 11.422}, "sites": [["La", "4a", 0, 0, 0], ["Zn", "4c", 0, 0.4627, 0.25], ["In", "4c", 0, 0.7517, 0.25], ["Se", "4c", 0, 0.0672, 0.25], ["Se", "8f", 0, 0.363, 0.0755]], "relaxed_in": "r²SCAN+rVV10", "starting_structure": "a calculated one from the Open Quantum Materials Database"}, "values": {"filled_shells": {"La 5d": {"electrons_per_atom": 1.8, "centre_eV": null, "lower_mark_eV": null, "upper_mark_eV": -1.3}, "La 4f": {"electrons_per_atom": 0.2, "centre_eV": -1.57, "lower_mark_eV": -3.3, "upper_mark_eV": -0.6}, "Zn 3d": {"electrons_per_atom": 10.0, "centre_eV": -7.06, "lower_mark_eV": -7.2, "upper_mark_eV": -6.9}, "In 5s": {"electrons_per_atom": 1.9, "centre_eV": -2.9, "lower_mark_eV": -5.1, "upper_mark_eV": -0.5}, "In 5p": {"electrons_per_atom": 1.0, "centre_eV": null, "lower_mark_eV": null, "upper_mark_eV": -1.6}, "Se 4p": {"electrons_per_atom": 4.7, "centre_eV": -2.42, "lower_mark_eV": -4.7, "upper_mark_eV": -1.1}}, "shares_within_0.3_eV_of_the_valence_band_top_percent": {"Se 4p": 55, "In 5s": 31, "La 4f": 4, "La 5d": 3, "In 5p": 1, "Zn 3d": 1, "the rest": 5}, "shares_within_0.3_eV_of_the_conduction_band_bottom_percent": {"La 5d": 32, "In 5p": 16, "Se 4p": 14, "La 4f": 9, "In 5s": 1, "the rest": 28}, "shares_of_the_highest_filled_state_percent": {"Se 4p": 54, "In 5s": 37, "La 4f": 3, "In 5p": 1, "Zn 3d": 1, "the rest": 6}, "shares_of_the_lowest_empty_state_percent": {"In 5p": 26, "La 4f": 13, "Se 4p": 11, "La 5d": 4, "In 5s": 2, "the rest": 44}}, "ground_state": {"method": "r²SCAN+rVV10", "program": "our DFT code", "energy_above_hull_meV_per_atom": 115, "magnetic_order": "none"}, "notes_on_the_results": {"notes": ["Part of La 5d lies far down, among the s bands, which pull its lower mark down to −11.7 eV, and can pull its centre too, which comes out at −3.60 eV, so neither is given as a value.", "Part of In 5p lies far down, among the s bands, which pull its lower mark down to −12.6 eV, and can pull its centre too, which comes out at −4.35 eV, so neither is given as a value."]}, "run_times": {"this_property": ["Our DFT code, r²SCAN+rVV10 single point with density of states (12 atoms, 108 k-points, 980-point k-mesh for the density of states): 44 s on 16 vCPUs (AMD EPYC)."]}}